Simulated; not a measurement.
{"formula": "YbPd", "space_group": "Pm-3m", "property": "magnetic ground state among collinear orders", "method": {"name": "r²SCAN", "program": "dft", "known_error": "On compounds of Ce, Yb and the actinides in our tests, it told rightly whether a magnet has a net moment or is an antiferromagnet in 29 of 41, and gave moments to 30 of 43 that have no magnetic order."}, "notes": ["The moments are spins alone, and a site's is that within a sphere whose radius is about 0.4 of its atom's shortest bond.", "The values with spin–orbit coupling rest on a further run, with no atom moved and the spins started along c. All the others leave it out.", "A real form can lie above another if it is made at high pressure or temperature. DFT can also misrank two forms, as r²SCAN puts rutile above anatase, and hcp Co above bcc.", "r²SCAN binds trivalent Yb too weakly, by about 0.6 eV for each Yb atom beyond its usual error, and divalent YbCl₂ by 0.4, in our tests against measurement. It also puts Yb's filled 4f levels too high, which narrows the gap of a compound of divalent Yb or closes it."], "caution": "Some of these results are doubtful; see the notes after them.", "structure": {"cell": {"a": 3.466}, "sites": [["Yb", "1a", 0, 0, 0], ["Pd", "1b", 0.5, 0.5, 0.5]], "relaxed_in": "r²SCAN", "starting_structure": "a measured one from the Crystallography Open Database"}, "values": {"magnetic_order": "antiferromagnetic", "kind_of_order_is_decided_in_this_method": false, "net_moment_μB_per_formula_unit": 0.0, "site_moments_μB": {"Yb": [0.33, -0.33]}, "with_spin_orbit": {"sizes_of_spin_moments_μB": {"Yb": 0.21}}, "without_it_on_the_same_k_points": {"sizes_of_spin_moments_μB": {"Yb": 0.32}}, "list_of_orders": [{"order": "the ground state's order (spins opposed in 2/3 of the Yb–Yb pairs at 3.46 Å)", "energy_meV_per_magnetic_atom": -15.4}, {"order": "spins opposed in 1/3 of the Yb–Yb pairs at 3.46 Å", "energy_meV_per_magnetic_atom": -2.9}, {"order": "spins opposed in all of the Yb–Yb pairs at 3.46 Å", "energy_meV_per_magnetic_atom": -0.9}, {"order": "parallel spins", "energy_meV_per_magnetic_atom": 0}]}, "ground_state": {"method": "r²SCAN", "program": "dft", "energy_above_hull_meV_per_atom": 16}, "notes_on_the_results": {"notes": ["By their coarse meshes of k-points, the list's energies can be several meV off.", "The crystal lies 16 meV per atom above another structure of this formula, one built by analogy with a form of YPd, in space group Cmcm.", "The magnetic order is undecided, since the lowest states are too close to rank with confidence. The values are for one of them. Spins are opposed in 2/3 of the Yb–Yb pairs at 3.47 Å and in 2/3 at 4.90 Å. The spins form alternating (110) layers, 2.5 Å apart. DFT often gives a metal weak moments that the real one lacks, so this one's may not be real.", "This is the lowest state found from five collinear starts. The list's distances and energies, per Yb, are from rougher runs with fewer k-points, on the structure to which parallel spins first relaxed. With the two compared states relaxed and with the full k-points, this state lies 0.5 meV per Yb below parallel spins. The list leaves out the state without moments, which lies at +6.2.", "Parallel spins gain 16.1 meV per Yb by a distortion that changes the crystal's symmetry, to which an opposed order led, and the comparison allows for that. Much of that gain may come from another filling of the f orbitals, and not from the atoms' moves.", "Spin–orbit coupling takes the ground state's density of states at the Fermi level from 2.22 to 4.00 per eV per atom. So large a change may come from a sharp peak, and is then unreliable."]}}